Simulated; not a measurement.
{"formula": "Ag2MgSiS4", "space_group": "I-4", "property": "quasiparticle band gap", "method": {"name": "G₀W₀ from r²SCAN with the DFT code's correction for the incomplete basis, without phonons or spin–orbit coupling, but for the values that name the coupling", "program": "The DFT code, with the basis correction from", "known_error": "In our tests on 29 compounds of Ag, G₀W₀ from r²SCAN with the basis correction and the self-energy's diagonal alone missed 16 measured band gaps by 0.2 eV on average (by 7% in the median) and by 0.4 at worst, and was too wide in 4 and too narrow in 12. It lay from 0.27 eV below to 0.70 eV above the 13 measured optical gaps, which excitons can lower, and differed from them by 9% in the median. Spin–orbit coupling was included in those tests."}, "notes": ["For the gap with spin–orbit coupling, each band edge is moved as the coupling moves it in r²SCAN.", "Excitons absorb light below this gap: by some tens of meV in a covalent semiconductor, by up to several tenths of an eV in an oxide, and by 1 to 4 eV where molecular ions or separate groups, such as NO₂⁻ or VO₄³⁻, hold them.", "Coordinates of k are in the reciprocal axes of the conventional cell."], "values": {"band_gap_eV": 3.39, "gap_type": "indirect", "valence_top_at": "near k = (0.54, 0.04, 0)", "conduction_bottom_at": "Γ", "least_direct_gap_eV": 3.63, "least_direct_gap_at": "Γ", "numerical_error_eV": 0.25, "quasiparticle_weight_at_valence_top": 0.77, "quasiparticle_weight_at_conduction_bottom": 0.81, "gap_between_the_same_states_in_r²SCAN_eV": 2.26, "gap_between_the_same_states_with_bare_exchange_eV": 9.6, "band_gap_with_spin_orbit_eV": 3.37, "least_direct_gap_with_spin_orbit_eV": 3.62}, "structure": {"cell": {"a": 5.714, "c": 10.617}, "sites": [["Ag", "2a", 0, 0, 0], ["Ag", "2c", 0, 0.5, 0.25], ["Mg", "2b", 0, 0, 0.5], ["Si", "2d", 0, 0.5, 0.75], ["S", "8g", 0.2088, 0.276, 0.6348]], "relaxed_in": "r²SCAN", "starting_structure": "a calculated one from the Alexandria database"}, "ground_state": {"method": "r²SCAN", "program": "dft", "energy_above_hull_meV_per_atom": 6, "band_gap_eV": 2.26, "magnetic_order": "none"}, "notes_on_the_results": {"notes": ["On 32 k-points, with the screening and the empty bands cut off at 100 eV, G₀W₀'s gap is an unconverged 3.00 eV between the final edge states. Extrapolating the mesh, from 16 and 32 points, changes that by +0.03 eV. The DFT code's own correction for the incomplete basis, taken from two further runs on that finer mesh, one without it and one with it and with the program's own choice of bands and screening cutoff, changes it by +0.36 eV. An edge lies between the mesh's points, where the correction is interpolated. The numerical error is about ±0.25 eV, mostly from the basis. The basis's share of that error isn't measured for this crystal, but is taken as 40% of the correction, and at least 0.25 eV.", "The compact d levels of Ag converge very slowly with the basis in GW, so where they form a band edge, the gap rests on the DFT code's correction for that basis, and may be off by a few tenths of an eV.", "Spin–orbit coupling changes r²SCAN's gap by under 0.02 eV.", "As is usual, this G₀W₀ takes only the self-energy's diagonal, and linearises the quasiparticle equation. The weights Z are from the runs without the basis correction.", "The DFT code gives the quasiparticle levels and their correction for the basis, and our own scripts extrapolate them in k-points and interpolate them onto a denser mesh of k-points."]}, "run_times": {"this_property": ["G₀W₀@r²SCAN quasiparticle energies with their ground state, 2 runs (8 atoms, 432 bands, 100 eV screening cutoff): 18 s (16 k-points) and 30 s (32 k-points) on 4 vCPUs (AMD EPYC).", "r²SCAN single point with band energies, 2 runs (8 atoms, 4×4×4 k-mesh): 7 s (bands at 1 k-point) and 9 s (bands at 6 k-points) on 4 vCPUs (AMD EPYC).", "G₀W₀@r²SCAN quasiparticle energies without the basis correction, with their ground state (8 atoms, 32 k-points, 432 bands, 100 eV screening cutoff): 51 s on 4 vCPUs (Intel Xeon).", "G₀W₀@r²SCAN quasiparticle energies with the basis correction, with their ground state (8 atoms, 32 k-points, 267 bands, 101 eV screening cutoff): 79 s on 4 vCPUs (Intel Xeon).", "r²SCAN+SOC single point with band energies (8 atoms, 4×4×4 k-mesh, with a search for the band edges over many further k-points): 10 s on 16 vCPUs (AMD EPYC).", "Together these used 16 vCPU-minutes."]}}